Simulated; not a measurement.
{"material": "amorphous SiO₂/largely crystalline HfO₂ with an oxide layer of 50% Nb and 50% Sc", "family": "dipole layers between amorphous silica and largely crystalline hafnia", "design": {"dopant": "Sc", "codopant": "Nb", "share": 50}, "added_cations_1e14_per_cm2": {"Nb": 3.63, "Sc": 3.63}, "method": "Learned potentials made this structure. NEP89 quenched the two films, and PET-MAD relaxed them, and then, with every mass set to 25 u, melted the middle of the stack at 5000 K, held it at 3200 K for 4.5 ps, cooled it to 1400 K in 9 ps and then to 100 K, and relaxed it. r²SCAN at 500 eV (PAW, Γ point, dipole correction) then relaxed it for up to 12 steps, towards 0.12 eV/Å. Atoms tagged 0 stayed where the potentials put them, and those tagged 2 moved as one body. The undoped stacks' and crystalline oxides' values were calculated beforehand in the DFT code, with the same PAW files. A threshold shift is the vacuum step of a blank, which is the same stack with a layer of HfO₂, less this stack's.", "check_against_measurements": "This method missed its check: for six elements, differences between mean shifts were 0.32 V off, where 0.25 was allowed and predicting no change gives 0.44. That supports a large change's direction, and not its size. The other quantities are unchecked. No measured shift was compared for Nb. Measured with Sc alone, in other stacks: −0.05 V for a whole film of its oxide, with fixed charge taken out (Adachi et al., ECS Transactions 11(4), 157, 2007).", "limits": "There is no silicon channel, gate metal or fixed charge, and the layer was put at the interface by hand. The potentials have no explicit long-range electrostatics. PET-MAD's energies favour large dipoles more than r²SCAN's do, so it probably exaggerates differences between layers. The slab's free faces can set its gap. The melt's height is fixed by an assumed volume for each oxide, which the added thickness mostly repeats.", "note": "This is one small glass. Its step scatters from glass to glass by 0.6 to 1.2 V, depending on the layer, so only the mean of many is a prediction. A state's shares are as the DFT code divides it among the atoms, and another division would give other shares.", "zero_of_the_shifts": "The blank only adds HfO₂ to HfO₂, which should shift nothing, yet its vacuum step lies 0.26 ± 0.05 V from that of the stack with no layer, for an unknown cause. So the zero of these shifts is unsure by about that much, and those from the blank were mostly more negative than the measured ones. This layer's mean shift is negative from the blank and positive from the stack with no layer, so the calculation doesn't show which way it moves a threshold.", "threshold_shift_of_all_cells_V": {"mean": -0.1, "standard_error": 0.065, "cells": 128, "mean_from_the_stack_with_no_layer": 0.164}, "r2SCAN": {"vacuum_step_hafnia_less_silica_eV": -2.784, "slab_gap_eV": 2.684, "highest_filled_state_shares": {"Si": 0.03, "O": 0.94, "Hf": 0.0, "Sc": 0.02, "Nb": 0.0}, "lowest_empty_state_shares": {"Si": 0.0, "O": 0.33, "Hf": 0.05, "Sc": 0.01, "Nb": 0.6}, "threshold_shift_V": 0.479, "largest_force_left_eV_per_angstrom": 0.097, "dopants": {"Nb": {"effective_coordination_number": 5.32, "oxygen_bond_angstrom": 1.957, "share_of_its_oxygens_on_Si": 0.29, "share_of_its_oxygens_on_Hf": 0.57}, "Sc": {"effective_coordination_number": 4.7, "oxygen_bond_angstrom": 2.057, "share_of_its_oxygens_on_Si": 0.58, "share_of_its_oxygens_on_Hf": 0.37}}, "Si_O_Si_bridges": 41, "oxygens_on_one_Si": 15, "O_O_bonds": 0}, "structure_from_the_learned_potentials": {"cell_angstrom": [10.5, 10.5, 29.0], "elements": "Si O Si Si Si O O Si O O Si O O O O O Si O Si O O O O Si O Si Si O O O O Si O O O Si Si Si O O O Si Si Si Si O Si O O O O O O Si O O Si O O O O O O O O O Si O O Si O O Hf Hf O O O O Hf O Hf O O O O O O O Hf O O O O Hf Hf O O O Hf Hf O O Hf Hf O O O Hf O O O O O O O Hf Hf O Hf O O O O O O O O Hf O Hf O Hf Hf O O Hf O Hf O Hf O Hf Hf O Sc O O O O Nb O Nb O O O O O Nb Sc Nb Sc O O Sc O O O O", "tags": "000101000001100001110101011000110100001110110110101011000011010011101011212221211122111211212222122122212211221122212211112211121211211221221111111111111111111111111111", "positions_angstrom": [[4.517, 4.554, 6.018], [3.075, 4.313, 6.712], [4.161, 9.939, 6.035], [10.037, 8.969, 12.299], [8.043, 7.101, 6.101], [4.348, 0.712, 10.034], [4.951, 3.144, 5.362], [3.866, 0.668, 8.516], [1.1, 3.578, 8.378], [8.564, 9.489, 8.467], [5.426, 1.963, 6.379], [7.022, 8.106, 10.089], [3.826, 4.995, 14.525], [9.339, 2.092, 8.107], [1.422, 2.11, 6.271], [8.844, 5.83, 5.504], [1.598, 0.598, 6.852], [5.374, 10.473, 18.313], [5.427, 1.698, 13.883], [5.425, 0.876, 12.48], [9.036, 8.365, 6.163], [8.741, 2.347, 12.297], [6.899, 2.22, 6.944], [3.156, 6.475, 14.658], [2.257, 0.732, 8.33], [6.542, 6.682, 10.715], [8.575, 8.542, 9.803], [7.51, 6.721, 7.599], [4.508, 1.939, 7.733], [8.569, 0.456, 6.21], [1.698, 6.583, 15.212], [1.247, 0.875, 12.326], [5.689, 4.797, 7.125], [7.728, 5.865, 11.392], [2.621, 10.382, 5.816], [6.006, 6.187, 7.897], [9.541, 4.578, 6.22], [8.461, 1.982, 6.725], [5.321, 0.715, 15.189], [5.796, 5.937, 9.466], [9.599, 7.315, 9.733], [9.264, 9.726, 7.0], [8.222, 2.18, 13.814], [4.572, 8.02, 12.598], [1.624, 3.633, 6.825], [4.165, 2.681, 13.891], [3.193, 3.38, 14.982], [5.227, 0.574, 5.564], [10.419, 7.383, 12.443], [0.638, 4.596, 5.961], [4.259, 7.015, 15.773], [5.017, 7.252, 7.177], [4.006, 9.419, 16.546], [4.193, 0.328, 11.583], [9.304, 4.631, 7.854], [4.519, 5.859, 5.027], [5.155, 7.275, 5.55], [0.322, 10.137, 7.044], [8.925, 9.363, 11.206], [9.286, 2.892, 14.796], [6.736, 7.377, 5.166], [8.107, 0.666, 14.352], [4.384, 8.617, 5.129], [4.37, 9.854, 7.675], [0.844, 9.849, 11.953], [9.609, 3.774, 10.241], [10.039, 3.136, 11.722], [8.979, 3.137, 5.703], [5.403, 6.896, 11.854], [10.008, 3.449, 8.739], [2.845, 0.934, 12.197], [3.285, 7.35, 13.303], [3.695, 2.931, 22.452], [3.635, 3.991, 18.645], [8.938, 1.52, 21.967], [3.697, 1.559, 23.927], [1.948, 4.049, 22.15], [3.778, 2.656, 20.31], [0.196, 2.935, 22.448], [5.461, 2.603, 18.331], [5.501, 1.308, 19.908], [5.36, 7.983, 18.289], [5.444, 1.521, 21.966], [3.693, 6.819, 23.898], [8.87, 2.585, 18.482], [1.941, 5.19, 18.334], [7.255, 0.142, 20.023], [1.95, 9.306, 22.138], [5.442, 6.518, 19.809], [0.369, 0.128, 19.684], [7.196, 4.38, 23.971], [2.07, 8.153, 18.342], [3.692, 4.377, 23.973], [0.199, 8.189, 22.419], [5.444, 5.527, 23.536], [8.944, 4.046, 22.156], [7.143, 9.354, 16.39], [3.702, 9.615, 23.957], [8.948, 0.265, 23.544], [0.545, 9.593, 17.87], [5.444, 4.047, 22.161], [0.198, 4.38, 23.965], [7.198, 8.186, 22.423], [7.198, 3.796, 18.636], [0.195, 6.819, 23.89], [5.441, 6.774, 21.944], [2.038, 2.68, 18.491], [8.969, 6.563, 19.833], [5.453, 9.304, 22.142], [1.948, 6.779, 21.94], [8.961, 10.111, 18.175], [7.111, 2.65, 20.348], [7.193, 1.561, 23.928], [0.2, 9.617, 23.957], [0.198, 1.56, 23.918], [9.054, 1.142, 19.823], [3.7, 8.187, 22.42], [7.193, 6.82, 23.899], [7.161, 9.196, 18.575], [3.727, 7.95, 20.247], [0.283, 3.543, 16.755], [5.32, 5.228, 18.151], [8.94, 6.776, 21.941], [7.202, 9.616, 23.962], [7.161, 5.357, 19.958], [2.574, 1.834, 15.701], [0.085, 7.88, 20.108], [1.947, 5.527, 23.529], [6.669, 6.878, 15.874], [7.193, 2.933, 22.454], [0.22, 2.572, 20.326], [9.025, 10.024, 15.631], [8.945, 5.527, 23.531], [10.241, 8.453, 16.363], [7.187, 7.938, 20.273], [5.451, 0.265, 23.546], [1.952, 1.523, 21.965], [0.273, 3.874, 18.676], [8.948, 9.304, 22.139], [1.951, 0.265, 23.543], [0.085, 0.595, 16.418], [2.036, 1.29, 19.883], [1.842, 6.605, 19.793], [3.726, 0.036, 20.154], [9.636, 5.928, 11.175], [0.163, 5.381, 20.116], [8.265, 7.441, 18.045], [7.19, 4.418, 16.567], [10.414, 4.506, 12.424], [3.746, 9.189, 18.7], [9.033, 5.117, 18.223], [5.493, 8.62, 15.704], [0.661, 2.024, 11.333], [9.638, 9.117, 13.912], [9.293, 5.954, 15.185], [1.672, 3.704, 14.489], [5.461, 8.646, 13.862], [8.228, 6.032, 16.609], [4.071, 1.066, 16.675], [0.566, 2.402, 15.343], [0.07, 7.298, 14.553], [0.643, 1.172, 13.775], [2.434, 0.125, 18.051], [5.31, 5.208, 16.076], [3.955, 3.645, 16.498], [6.696, 2.723, 13.95], [4.148, 9.214, 11.639], [3.706, 5.45, 20.097]]}, "structure_after_r2SCAN": {"cell_angstrom": [10.5, 10.5, 29.0], "elements": "Si O Si Si Si O O Si O O Si O O O O O Si O Si O O O O Si O Si Si O O O O Si O O O Si Si Si O O O Si Si Si Si O Si O O O O O O Si O O Si O O O O O O O O O Si O O Si O O Hf Hf O O O O Hf O Hf O O O O O O O Hf O O O O Hf Hf O O O Hf Hf O O Hf Hf O O O Hf O O O O O O O Hf Hf O Hf O O O O O O O O Hf O Hf O Hf Hf O O Hf O Hf O Hf O Hf Hf O Sc O O O O Nb O Nb O O O O O Nb Sc Nb Sc O O Sc O O O O", "tags": "000101000001100001110101011000110100001110110110101011000011010011101011212221211122111211212222122122212211221122212211112211121211211221221111111111111111111111111111", "positions_angstrom": [[4.517, 4.554, 6.018], [3.075, 4.313, 6.712], [4.161, 9.939, 6.035], [9.966, 9.047, 12.396], [8.043, 7.101, 6.101], [4.311, 0.752, 10.054], [4.951, 3.144, 5.362], [3.866, 0.668, 8.516], [1.1, 3.578, 8.378], [8.564, 9.489, 8.467], [5.426, 1.963, 6.379], [7.06, 8.144, 10.116], [3.842, 5.148, 14.701], [9.339, 2.092, 8.107], [1.422, 2.11, 6.271], [8.844, 5.83, 5.504], [1.598, 0.598, 6.852], [5.364, 10.673, 18.469], [5.378, 1.839, 13.945], [5.379, 1.05, 12.526], [9.036, 8.365, 6.163], [8.701, 2.481, 12.366], [6.899, 2.22, 6.944], [3.184, 6.636, 14.753], [2.257, 0.732, 8.33], [6.567, 6.721, 10.724], [8.602, 8.594, 9.83], [7.51, 6.721, 7.599], [4.508, 1.939, 7.733], [8.569, 0.456, 6.21], [1.728, 6.788, 15.305], [1.23, 0.955, 12.426], [5.689, 4.797, 7.125], [7.754, 5.901, 11.408], [2.621, 10.382, 5.816], [6.006, 6.187, 7.897], [9.541, 4.578, 6.22], [8.461, 1.982, 6.725], [5.274, 0.823, 15.242], [5.811, 5.978, 9.483], [9.647, 7.381, 9.807], [9.264, 9.726, 7.0], [8.195, 2.366, 13.889], [4.646, 8.117, 12.664], [1.624, 3.633, 6.825], [4.118, 2.822, 14.028], [3.194, 3.543, 15.147], [5.227, 0.574, 5.564], [10.342, 7.463, 12.576], [0.638, 4.596, 5.961], [4.279, 7.206, 15.867], [5.017, 7.252, 7.177], [4.012, 9.578, 16.689], [4.181, 0.434, 11.619], [9.304, 4.631, 7.854], [4.519, 5.859, 5.027], [5.155, 7.275, 5.55], [0.322, 10.137, 7.044], [8.936, 9.444, 11.232], [9.254, 3.126, 14.85], [6.736, 7.377, 5.166], [8.119, 0.867, 14.472], [4.384, 8.617, 5.129], [4.37, 9.854, 7.675], [0.808, 9.912, 12.172], [9.6, 3.783, 10.24], [10.021, 3.179, 11.723], [8.979, 3.137, 5.703], [5.464, 7.004, 11.893], [10.008, 3.449, 8.739], [2.823, 1.001, 12.255], [3.357, 7.444, 13.368], [3.692, 3.069, 22.631], [3.637, 4.172, 18.826], [8.935, 1.658, 22.145], [3.694, 1.696, 24.105], [1.944, 4.187, 22.328], [3.776, 2.81, 20.484], [0.193, 3.072, 22.626], [5.474, 2.82, 18.532], [5.504, 1.487, 20.07], [5.358, 8.177, 18.478], [5.44, 1.658, 22.145], [3.69, 6.956, 24.076], [8.863, 2.752, 18.661], [1.948, 5.387, 18.495], [7.256, 0.314, 20.172], [1.947, 9.443, 22.317], [5.432, 6.699, 19.982], [0.39, 0.301, 19.793], [7.192, 4.517, 24.149], [2.044, 8.383, 18.534], [3.689, 4.514, 24.151], [0.195, 8.326, 22.597], [5.44, 5.665, 23.715], [8.94, 4.184, 22.334], [7.129, 9.559, 16.533], [3.698, 9.752, 24.135], [8.945, 0.402, 23.723], [0.558, 9.854, 17.929], [5.44, 4.184, 22.339], [0.194, 4.517, 24.144], [7.195, 8.323, 22.601], [7.208, 3.976, 18.814], [0.191, 6.956, 24.069], [5.438, 6.912, 22.123], [2.034, 2.872, 18.671], [8.976, 6.738, 20.011], [5.449, 9.441, 22.32], [1.944, 6.916, 22.119], [8.971, 10.306, 18.323], [7.117, 2.814, 20.531], [7.189, 1.698, 24.106], [0.196, 9.754, 24.135], [0.194, 1.698, 24.096], [9.062, 1.303, 19.984], [3.696, 8.324, 22.598], [7.189, 6.957, 24.077], [7.176, 9.376, 18.723], [3.721, 8.111, 20.411], [0.244, 3.683, 16.909], [5.281, 5.446, 18.32], [8.936, 6.913, 22.12], [7.199, 9.753, 24.14], [7.156, 5.532, 20.126], [2.543, 2.029, 15.856], [0.089, 8.029, 20.372], [1.944, 5.665, 23.708], [6.677, 7.093, 16.072], [7.189, 3.07, 22.632], [0.219, 2.725, 20.496], [8.995, 10.183, 15.717], [8.942, 5.664, 23.71], [10.279, 8.674, 16.457], [7.185, 8.112, 20.44], [5.447, 0.402, 23.724], [1.948, 1.66, 22.143], [0.281, 4.044, 18.825], [8.944, 9.442, 22.318], [1.948, 0.402, 23.721], [0.048, 0.801, 16.493], [2.037, 1.461, 20.047], [1.839, 6.784, 19.962], [3.72, 0.187, 20.324], [9.67, 5.991, 11.231], [0.169, 5.543, 20.273], [8.309, 7.637, 18.216], [7.17, 4.611, 16.754], [10.481, 4.531, 12.409], [3.749, 9.37, 18.863], [9.036, 5.298, 18.397], [5.494, 8.813, 15.8], [0.594, 2.011, 11.372], [9.512, 9.225, 14.001], [9.303, 6.141, 15.371], [1.676, 3.921, 14.666], [5.516, 8.742, 13.954], [8.227, 6.22, 16.786], [4.048, 1.215, 16.775], [0.52, 2.621, 15.42], [0.066, 7.472, 14.673], [0.682, 1.373, 13.876], [2.471, 0.346, 18.18], [5.301, 5.397, 16.262], [3.973, 3.802, 16.666], [6.653, 2.859, 14.024], [4.204, 9.323, 11.734], [3.699, 5.609, 20.292]]}, "run_times": ["melt and quench of 2 cells with the learned potential PET-MAD, 64 runs (168 atoms): 2,104 to 5,550 s each on 4 vCPUs (AMD EPYC, Intel Xeon).", "r²SCAN relaxation, 128 runs (168 atoms): 101 to 1,248 s each on 16 vCPUs (AMD EPYC, Intel Xeon).", "HSE06 single point, 4 runs (168 atoms): 422 to 907 s each on 16 vCPUs (AMD EPYC, Intel Xeon)."]}